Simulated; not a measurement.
{"formula": "Zn", "space_group": "P6_3/mmc", "property": "the elastic constants, and the bulk, shear and Young's moduli", "method": {"name": "small strains, starting from the crystal as relaxed in r²SCAN+D4", "program": "our DFT code", "run_in": "r²SCAN+D4", "as_run": ["Our DFT code strained the relaxed crystal, in r²SCAN+D4."], "by_quantity": ["bulk modulus: r²SCAN+D4, Hill's mean"], "in_general": "The cell is strained slightly along each independent direction, its atoms are relaxed, and the elastic constants are read from the stresses, in the ground state's own method and magnetic order. The moduli are Hill's means for a dense polycrystal at 0 K. They say how a perfect crystal gives at first, and nothing of when it yields or breaks. Our DFT code, VASP or ABINIT gives the forces and stresses, and our own scripts fit the constants to them. Outside our DFT code they also relax the atoms, and they correct VASP's stress for its cutoff."}, "notes": ["Our DFT code strained the relaxed crystal, in r²SCAN+D4."], "caution": "Some of these results are doubtful; see the notes after them.", "values": {"bulk_modulus_in_GPa": 86, "shear_modulus_in_GPa": 47, "Young's_modulus_in_GPa": 119}, "structure": {"cell": {"a": 2.617, "c": 4.759}, "sites": [["Zn", "2c", "1/3", "2/3", 0.25]], "relaxed_in": "r²SCAN+D4", "starting_structure": "a measured one from the Crystallography Open Database"}, "notes_on_the_results": {"notes": ["Elastic constants in GPa (atoms relaxed under strains of about 2%, x along a and y in the plane of a and b): C₁₁ = 207, C₁₂ = 51.8, C₁₃ = 70.8, C₃₃ = 74.5, C₄₄ = 50.0.", "A polycrystal, by Hill's mean: bulk modulus 85.8 GPa, shear modulus 47.0 GPa, Young's modulus 119 GPa, Poisson's ratio 0.27. The crystal is so anisotropic that the mean is only a rough guide, since Reuss's and Voigt's bounds put the shear modulus between 38.8 and 55.3 GPa.", "A scan of these strained cells with the program dftd4 found no sharp step in D4."]}, "run_times": {"this_calculation": ["Our DFT code, r²SCAN+D4 relaxation in a fixed cell for the elastic constants, 5 runs (2 atoms, 16,337 k-points): from 3 s (1 step) to 21 s (2 steps) on 16 vCPUs, summing to 53 s.", "dftd4, D4 dispersion coefficients under strain (2 atoms): 1 s on 4 vCPUs (Intel Xeon).", "Together these used 14 vCPU-minutes."]}}